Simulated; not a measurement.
{"formula": "SiSeS", "space_group": "Ima2", "property": "lattice thermal conductivity", "of": {"temperature_K": 600}, "method": {"name": "the phonons' Boltzmann equation by relaxation times, with three-phonon and isotope scattering, and wave-like tunnelling between branches, on forces from r²SCAN+rVV10", "program": "The DFT code and phono3py 4.13, with our own scripts for the force constants", "known_error": "In our tests near 300 K, some in PBEsol, crystals that were too anharmonic for this method or had imaginary modes came out at 0.3 to 4 times the measured value."}, "notes": ["Se and S are ordered here on sites with like surroundings, over which a real sample may mix them at random. The conductivity is the ordered model's. Scattering by disorder is left out, so the disordered alloy's may be several times lower, above all where it mixes unlike masses.", "Wavevectors q are in the reciprocal axes of the conventional cell.", "The remaining notes are on the crystal's structure and ground state.", "The gap in r²SCAN+rVV10 is typically 20 to 30% too narrow, by our tests."], "caution": "Some of these results are doubtful; see the notes after them.", "values": {"conductivity_W_per_m_K": null}, "structure": {"cell": {"a": 5.67, "b": 9.736, "c": 5.747}, "sites": [["Si", "4a", 0, 0, 0], ["Se", "4b", 0.25, 0.1278, 0.2209], ["S", "4b", 0.25, 0.6118, 0.2947]], "relaxed_in": "r²SCAN+rVV10", "starting_structure": "a calculated one from the Open Quantum Materials Database"}, "ground_state": {"method": "r²SCAN+rVV10", "program": "dft", "energy_above_hull_meV_per_atom": 18, "magnetic_order": "none"}, "notes_on_the_results": {"notes": ["The conductivity isn't settled, since the fitted force constants give imaginary phonons, among them a long sound wave of 2i cm⁻¹ at q = (0, 0, 1/9) (in the Brillouin zone of Ima2), moving the atoms mostly along a, with 57% of its kinetic energy on Se, 23% on S and 20% on Si, which may be the fit's error or a real instability.", "With the imaginary modes simply left out, phono3py gives 3.3 W/(m K) at 600 K, as a mean over directions, with principal values from 0.46 to 9.0. That is by relaxation times and tunnelling, and without four-phonon scattering. It may be far off, and counts as no value. In our test in DFT, five real crystals with modes of up to 110i cm⁻¹ came out at 0.3 to 1.9 times their measured conductivities.", "A separate calculation of its harmonic spectrum, by frozen waves, found no imaginary mode at its own wavevectors."]}, "run_times": {"this_property": ["Drawing of randomly displaced supercells: 1 s on 4 vCPUs (AMD EPYC).", "r²SCAN+rVV10 single point, 94 runs: from 5 s (30 atoms, 9 k-points) to 13 s (30 atoms, 16 k-points) on 16 vCPUs (AMD EPYC), summing to 14 min.", "r²SCAN+rVV10 single point, 154 runs: from 11 s (18 atoms, 12 k-points) to 22 s (24 atoms, 12 k-points) on 4 vCPUs (AMD EPYC), summing to 43 min.", "r²SCAN DFPT permittivity and Born charges with their ground state (6 atoms, 5×5×5 k-mesh, further k-points of its own for the field's response): 11 s on 16 vCPUs (AMD EPYC).", "phono3py, harmonic phonons, after a fit of force constants to given forces (6 atoms, 2,366 q-points): 47 s on 16 vCPUs (AMD EPYC).", "phono3py, phonon Boltzmann transport by relaxation times with three-phonon scattering, after a fit of force constants to given forces (6 atoms, 2,366 q-points): 4.8 min on 16 vCPUs (AMD EPYC).", "Together these used 8.0 vCPU-hours."]}}